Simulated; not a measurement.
{"material": "amorphous Ca₀.₇Ta₀.₃O₁.₄₅ on GaN", "family": "amorphous insulators on GaN and silicon carbide", "design": {"channel": "GaN", "host": "Ca", "guest": "Ta", "share": 0.3, "nitrogen": 0}, "what": "one cell of amorphous Ca₀.₇Ta₀.₃O₁.₄₅", "formula": "Ca28Ta12O58", "method": "Quenched from the melt with the learned potential PET-MAD, which also gave the vibrations, and relaxed with its cell in r²SCAN (our DFT code). The gap with vibrations is from one snapshot, so its difference from the gap at rest is noisy. A gap is at Γ. It passes over one filled level for every 20 anions, and up to as many empty ones that are spread over fewer than ten atoms. Our DFT code is version 0.2.0, and VASP is version 6.6.1, in our patched build r10. PET-MAD gives forces in two ways, as the gradient of its energy and by a quicker direct prediction, which needn't agree with it. This cell was quenched with the gradient, and the glasses in the method's own check against measurements with the direct forces. The optical permittivity is from r²SCAN in VASP.", "check_against_measurements": {"summary": "Barriers for holes were compared with 18 photoemission values from three groups, mostly of simple oxides on GaN. A change of insulator within one group's values was 0.63 eV off, against 1.03 eV for predicting no change, but among the metal oxides alone it was hardly better than predicting no change. Barriers for electrons failed the same check (1.6 eV off, no better than no change), and oxynitrides, the interface's own dipole and the other properties are unchecked.", "properties": {"barrier for holes": {"bar": "missed, with an error in a change of 0.63 eV, where 0.5 was allowed and predicting no change gives 1.03", "least_change_taken_as_resolved": "0.65 eV"}}, "failed": {"barrier for electrons": "an error in a change of 1.63 eV, against a bar of 0.50 and 1.60 for predicting no change"}}, "known_limit": "Against 12 measured cases on GaN and SiC, ten of this method's conduction edges were within about 0.8 eV, as often high as low. MgO's was about 3 eV too low, and that of an oxide of Al and Ti 1.5 eV too high. So a change in the barrier for electrons between insulators was no better than predicting none.", "caveats": ["By our own rule, a cell is partly crystallised if its cations' strongest Bragg peak is over half a perfect crystal's. Glassy ones have 0.15 to 0.4 of it, and some lie between.", "The hybrid's gaps of these glasses can miss those of real films by about 2 eV either way. Silica's is 9.9 eV against a measured 8.9 (Afanas'ev and Stesmans, 2000), and MgO's barriers on GaN are 2.3 eV for holes and 0.1 for electrons, against a measured 1.2 and 2.8 (Supardan and colleagues, 2019)."], "quench_ps": 14.1, "partly_crystallised": false, "density_g_cm3": 4.806, "optical_permittivity_zz": 3.366, "gap_ev": {"r2scan": 4.288, "hse06": 5.307, "dielectric_dependent_pbe0": 6.475, "dielectric_dependent_pbe0_with_vibrations": 5.833}, "cations": {"Ca": {"anions_around": 5.964, "median_bond_angstrom": 2.374}, "Ta": {"anions_around": 5.25, "median_bond_angstrom": 1.932}}, "largest_force_left_ev_angstrom": 0.022, "structure_from_learned_potential": {"lattice_angstrom": [[11.444, 0.0, 0.0], [0.0, 11.444, 0.0], [0.0, 0.0, 11.444]], "sites_fractional": [["O", 0.1631, 0.7393, 0.772], ["Ca", 0.3924, 0.6487, 0.6198], ["Ca", 0.1562, 0.8103, 0.5785], ["O", 0.7234, 0.2393, 0.3815], ["Ca", 0.0688, 0.9717, 0.8316], ["Ca", 0.6645, 0.1066, 0.5354], ["O", 0.4137, 0.5201, 0.4679], ["O", 0.2316, 0.3615, 0.4232], ["Ta", 0.4833, 0.2849, 0.7287], ["O", 0.6007, 0.0114, 0.1313], ["O", 0.0049, 0.4735, 0.6076], ["O", 0.4066, 0.1791, 0.8344], ["O", 0.9286, 0.8204, 0.8331], ["O", 0.1194, 0.0026, 0.6424], ["Ta", 0.8568, 0.4097, 0.5882], ["Ca", 0.5563, 0.1226, 0.9643], ["O", 0.3298, 0.2634, 0.641], ["O", 0.3609, 0.0627, 0.4436], ["O", 0.4454, 0.2652, 0.2641], ["Ca", 0.179, 0.0537, 0.3869], ["Ta", 0.4917, 0.3745, 0.1561], ["Ca", 0.6915, 0.4014, 0.9058], ["O", 0.8567, 0.2399, 0.5845], ["O", 0.6379, 0.9431, 0.8818], ["O", 0.5609, 0.2707, 0.5842], ["Ta", 0.7026, 0.6298, 0.1202], ["O", 0.512, 0.0067, 0.6198], ["O", 0.7166, 0.7825, 0.7263], ["O", 0.288, 0.9508, 0.8534], ["Ca", 0.9775, 0.5957, 0.4331], ["O", 0.875, 0.2988, 0.951], ["Ca", 0.1372, 0.3021, 0.5996], ["O", 0.843, 0.0342, 0.4129], ["Ca", 0.9821, 0.648, 0.738], ["O", 0.7754, 0.7429, 0.0313], ["O", 0.6102, 0.5573, 0.0031], ["O", 0.9315, 0.2045, 0.2368], ["Ca", 0.2673, 0.7882, 0.2006], ["Ca", 0.0742, 0.334, 0.2914], ["O", 0.9173, 0.9425, 0.1702], ["Ta", 0.8826, 0.1955, 0.3932], ["Ca", 0.9729, 0.7451, 0.0095], ["Ca", 0.411, 0.2767, 0.4609], ["O", 0.8515, 0.7693, 0.3473], ["Ca", 0.9419, 0.1164, 0.0616], ["Ta", 0.0087, 0.3914, 0.9353], ["O", 0.4749, 0.4395, 0.7823], ["Ca", 0.4293, 0.5565, 0.9299], ["O", 0.0632, 0.7299, 0.1945], ["O", 0.3212, 0.6013, 0.2637], ["Ca", 0.4516, 0.0593, 0.2444], ["Ta", 0.979, 0.8399, 0.2784], ["O", 0.3668, 0.12, 0.0583], ["O", 0.2654, 0.6531, 0.9963], ["O", 0.3607, 0.4161, 0.0631], ["O", 0.7726, 0.5309, 0.5083], ["Ca", 0.3174, 0.0532, 0.6797], ["Ca", 0.7483, 0.7297, 0.5415], ["O", 0.0778, 0.8902, 0.3993], ["Ta", 0.2547, 0.0023, 0.0371], ["O", 0.2024, 0.6237, 0.5181], ["O", 0.1007, 0.365, 0.068], ["Ta", 0.2683, 0.7817, 0.8892], ["O", 0.5728, 0.4949, 0.2361], ["Ca", 0.738, 0.4256, 0.3304], ["O", 0.5859, 0.9852, 0.3957], ["Ca", 0.5666, 0.8513, 0.0421], ["Ca", 0.187, 0.5375, 0.1256], ["Ta", 0.7871, 0.9095, 0.8102], ["Ca", 0.7205, 0.9393, 0.266], ["Ca", 0.2639, 0.2618, 0.9493], ["Ca", 0.9479, 0.9567, 0.5566], ["O", 0.9906, 0.5538, 0.9267], ["O", 0.1024, 0.3316, 0.8181], ["O", 0.6186, 0.7404, 0.2098], ["O", 0.1112, 0.5208, 0.3085], ["Ca", 0.5314, 0.8549, 0.7341], ["O", 0.9151, 0.3795, 0.4085], ["O", 0.052, 0.1879, 0.4453], ["Ca", 0.8192, 0.1928, 0.7769], ["O", 0.8164, 0.5391, 0.188], ["O", 0.9533, 0.7459, 0.5729], ["O", 0.4122, 0.7202, 0.8185], ["O", 0.1337, 0.1049, 0.9788], ["Ca", 0.4978, 0.6616, 0.3443], ["O", 0.2181, 0.9878, 0.1974], ["O", 0.8128, 0.4198, 0.7448], ["O", 0.3953, 0.8429, 0.3384], ["O", 0.6301, 0.2391, 0.8123], ["Ta", 0.2587, 0.5253, 0.4013], ["O", 0.5949, 0.3024, 0.0581], ["O", 0.5449, 0.7628, 0.5212], ["Ta", 0.4561, 0.9156, 0.4794], ["O", 0.3679, 0.8651, 0.0445], ["O", 0.7944, 0.0067, 0.6768], ["O", 0.3449, 0.8487, 0.5971], ["O", 0.8772, 0.0397, 0.8917], ["O", 0.1409, 0.8593, 0.9914]]}, "structure_after_r2scan": {"lattice_angstrom": [[11.05, 0.159, 0.13], [0.159, 11.305, -0.287], [0.13, -0.287, 11.689]], "sites_fractional": [["O", 0.1661, 0.7529, 0.7644], ["Ca", 0.4154, 0.5884, 0.6329], ["Ca", 0.1855, 0.7863, 0.5544], ["O", 0.7157, 0.1646, 0.3742], ["Ca", 0.0597, 0.9627, 0.8355], ["Ca", 0.6664, 0.1029, 0.5624], ["O", 0.4316, 0.4919, 0.4507], ["O", 0.238, 0.3437, 0.3973], ["Ta", 0.4913, 0.2886, 0.7167], ["O", 0.6095, 0.0157, 0.1324], ["O", 0.0015, 0.4606, 0.589], ["O", 0.4049, 0.2123, 0.8361], ["O", 0.9128, 0.8115, 0.8452], ["O", 0.0777, 0.1121, 0.7089], ["Ta", 0.8479, 0.4044, 0.5786], ["Ca", 0.5619, 0.1224, 0.9426], ["O", 0.3365, 0.2686, 0.6336], ["O", 0.4173, 0.0815, 0.407], ["O", 0.493, 0.2954, 0.2637], ["Ca", 0.2139, 0.0516, 0.3862], ["Ta", 0.5208, 0.3927, 0.1409], ["Ca", 0.697, 0.3968, 0.8908], ["O", 0.8493, 0.2287, 0.5687], ["O", 0.6273, 0.9365, 0.8793], ["O", 0.5738, 0.2894, 0.5665], ["Ta", 0.698, 0.6207, 0.1317], ["O", 0.4889, 0.0221, 0.6384], ["O", 0.7067, 0.788, 0.7052], ["O", 0.2988, 0.9444, 0.8561], ["Ca", 0.9056, 0.5577, 0.3551], ["O", 0.878, 0.3062, 0.9408], ["Ca", 0.1278, 0.2903, 0.6213], ["O", 0.8875, 0.9943, 0.3996], ["Ca", 0.9879, 0.6585, 0.7256], ["O", 0.7372, 0.7195, 0.0153], ["O", 0.5919, 0.5257, 0.0292], ["O", 0.9457, 0.1781, 0.2357], ["Ca", 0.2643, 0.8052, 0.2244], ["Ca", 0.0773, 0.3216, 0.2814], ["O", 0.9004, 0.9203, 0.1677], ["Ta", 0.8874, 0.1736, 0.3859], ["Ca", 0.9471, 0.7466, 0.0245], ["Ca", 0.413, 0.275, 0.4545], ["O", 0.8601, 0.754, 0.3569], ["Ca", 0.9205, 0.0987, 0.063], ["Ta", 0.0095, 0.4067, 0.9413], ["O", 0.492, 0.4474, 0.7687], ["Ca", 0.4199, 0.5438, 0.9301], ["O", 0.0638, 0.7342, 0.1949], ["O", 0.3174, 0.6101, 0.2828], ["Ca", 0.4539, 0.0992, 0.2167], ["Ta", 0.9752, 0.8475, 0.2914], ["O", 0.3741, 0.1155, 0.0389], ["O", 0.2414, 0.633, 0.9783], ["O", 0.3681, 0.4177, 0.0751], ["O", 0.7521, 0.5174, 0.5042], ["Ca", 0.297, 0.0803, 0.7125], ["Ca", 0.7898, 0.8216, 0.5348], ["O", 0.1157, 0.8804, 0.3779], ["Ta", 0.2545, 0.9986, 0.0336], ["O", 0.2262, 0.5902, 0.5435], ["O", 0.0963, 0.3831, 0.0765], ["Ta", 0.2616, 0.77, 0.8935], ["O", 0.6086, 0.5021, 0.2441], ["Ca", 0.6526, 0.3708, 0.3889], ["O", 0.6205, 0.9221, 0.4588], ["Ca", 0.5708, 0.8501, 0.0454], ["Ca", 0.1764, 0.5571, 0.1428], ["Ta", 0.7803, 0.9063, 0.801], ["Ca", 0.7074, 0.953, 0.2821], ["Ca", 0.2594, 0.2681, 0.9679], ["Ca", 0.0046, 0.0023, 0.5633], ["O", 0.9741, 0.5638, 0.9176], ["O", 0.1208, 0.3513, 0.831], ["O", 0.6215, 0.7457, 0.2204], ["O", 0.1038, 0.5142, 0.322], ["Ca", 0.5092, 0.8528, 0.7396], ["O", 0.8813, 0.353, 0.3894], ["O", 0.0557, 0.1698, 0.4488], ["Ca", 0.8663, 0.186, 0.7657], ["O", 0.8496, 0.566, 0.1688], ["O", 0.9863, 0.8031, 0.5947], ["O", 0.4116, 0.7033, 0.8216], ["O", 0.1263, 0.1033, 0.9895], ["Ca", 0.5003, 0.6705, 0.3623], ["O", 0.2407, 0.0075, 0.1957], ["O", 0.8103, 0.4159, 0.7334], ["O", 0.4011, 0.8492, 0.3502], ["O", 0.6401, 0.2259, 0.7825], ["Ta", 0.2601, 0.5113, 0.403], ["O", 0.6096, 0.2915, 0.0426], ["O", 0.4426, 0.7718, 0.5621], ["Ta", 0.4448, 0.9332, 0.4905], ["O", 0.3596, 0.8457, 0.0442], ["O", 0.8103, 0.9979, 0.6681], ["O", 0.2693, 0.9642, 0.5504], ["O", 0.8616, 0.0393, 0.8893], ["O", 0.1312, 0.8635, 0.9899]]}, "run_times": ["r²SCAN and HSE06 on the channel's crystal in our DFT code (4 atoms): 11 s on 16 vCPUs (Intel Xeon).", "melt and quench of the insulator on the channel with PET-MAD, 10 runs (290 atoms): 857 to 1,846 s each on 16 vCPUs (AMD EPYC, Intel Xeon).", "r²SCAN relaxation of the stack in our DFT code, 10 runs (380 atoms): 488 to 1,270 s each on 16 vCPUs (Intel Xeon).", "melt, quench and vibrations of the glass with PET-MAD, on its energy's gradient, 6 runs (98 atoms): 2,858 to 3,269 s each on 4 vCPUs (AMD EPYC).", "r²SCAN relaxation of the glass in our DFT code, 6 runs (98 atoms): 132 to 413 s each on 16 vCPUs (AMD EPYC, Intel Xeon).", "levels of the glass in our DFT code, once with HSE06 and twice with dielectric-dependent PBE0, 6 runs (98 atoms): 267 to 1,191 s each on 16 vCPUs (AMD EPYC, Intel Xeon)."]}